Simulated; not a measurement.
{"material": "amorphous SiO₂/largely crystalline HfO₂ with an oxide layer of 75% Be and 25% Tb", "family": "dipole layers between amorphous silica and largely crystalline hafnia", "design": {"dopant": "Be", "codopant": "Tb", "share": 25}, "added_cations_1e14_per_cm2": {"Be": 5.44, "Tb": 1.81}, "method": "Learned potentials made this structure. NEP89 quenched the two films, and PET-MAD relaxed them, and then, with every mass set to 25 u, melted the middle of the stack at 5000 K, held it at 3200 K for 4.5 ps, cooled it to 1400 K in 9 ps and then to 100 K, and relaxed it. r²SCAN in our DFT code at 500 eV (PAW, Γ point, dipole correction) then relaxed it for up to 12 steps, towards 0.12 eV/Å. Atoms tagged 0 stayed where the potentials put them, and those tagged 2 moved as one body. The undoped stacks' and crystalline oxides' values were calculated beforehand in our DFT code, with the same PAW files. A threshold shift is the vacuum step of a blank, which is the same stack with a layer of HfO₂, less this stack's. The learned potential is poor for open 4f shells, so it melted Y in place of Tb, and only the DFT relaxation tells the two apart. There Tb is trivalent, with its 4f electrons held in the core, so their levels are left out of the gap.", "check_against_measurements": "This method missed its check: for six elements, differences between mean shifts were 0.32 V off, where 0.25 was allowed and predicting no change gives 0.44. That supports a large change's direction, and not its size. The other quantities are unchecked. No measured shift was compared for Be. No measured shift was compared for Tb.", "limits": "There is no silicon channel, gate metal or fixed charge, and the layer was put at the interface by hand. The potentials have no explicit long-range electrostatics. PET-MAD's energies favour large dipoles more than r²SCAN's do, so it probably exaggerates differences between layers. The slab's free faces can set its gap. The melt's height is fixed by an assumed volume for each oxide, which the added thickness mostly repeats.", "note": "This is one small glass. Its step scatters from glass to glass by 0.6 to 1.2 V, depending on the layer, so only the mean of many is a prediction. A state's shares are as our DFT code divides it among the atoms, and another division would give other shares.", "caution": "Some of these results are doubtful; see the notes after them.", "zero_of_the_shifts": "The blank only adds HfO₂ to HfO₂, which should shift nothing, yet its vacuum step lies 0.26 ± 0.05 V from that of the stack with no layer, for an unknown cause. So the zero of these shifts is unsure by about that much, and those from the blank were mostly more negative than the measured ones. This layer's mean shift is negative from the blank and positive from the stack with no layer, so the calculation doesn't show which way it moves a threshold.", "threshold_shift_of_all_cells_V": {"mean": -0.131, "standard_error": 0.073, "cells": 128, "mean_from_the_stack_with_no_layer": 0.133}, "r2SCAN": {"vacuum_step_hafnia_less_silica_eV": -1.619, "slab_gap_eV": 4.37, "highest_filled_state_shares": {"O": 0.94, "Si": 0.02, "Hf": 0.0, "Be": 0.03, "Tb": 0.01}, "lowest_empty_state_shares": {"O": 0.4, "Si": 0.0, "Hf": 0.6, "Be": 0.0, "Tb": 0.0}, "threshold_shift_V": -0.025, "largest_force_left_eV_per_angstrom": 0.112, "dopants": {"Be": {"effective_coordination_number": 2.81, "oxygen_bond_angstrom": 1.547, "share_of_its_oxygens_on_Si": 0.69, "share_of_its_oxygens_on_Hf": 0.08}, "Tb": {"effective_coordination_number": 4.68, "oxygen_bond_angstrom": 2.252, "share_of_its_oxygens_on_Si": 0.6, "share_of_its_oxygens_on_Hf": 0.4}}, "Si_O_Si_bridges": 41, "oxygens_on_one_Si": 14, "O_O_bonds": 0}, "structure_from_the_learned_potentials": {"cell_angstrom": [10.5, 10.5, 28.0], "elements": "O O O O O O Si Si Si O O O Si O Si Si Si Si O O O O O Si O O O Si O O Si O O O Si O O O Si O O Si O O O O O Si Si O Si O O O O O Si O O Si O Si O Si Si Si O O Si O O O O Hf Hf O Hf Hf O O Hf O O O Hf O O O O O O O Hf O Hf O O O O O Hf Hf O O O Hf Hf Hf O Hf O Hf O O O Hf O Hf O O O O O Hf O O O O O Hf O O Hf O Hf O O O Hf O O Hf Hf O Be Be O O Be O Be O O O Tb Tb O O Be O Be", "tags": "11001100000011010001100001110101101101101100000100001011100001010101011112222112122221212122212121222122211211112112121221211112221211111111221211111111111111111", "positions_angstrom": [[3.151, 5.054, 10.394], [3.217, 7.208, 13.409], [2.245, 6.961, 6.009], [9.739, 0.756, 5.222], [0.702, 1.143, 11.111], [4.906, 8.892, 12.511], [4.377, 3.445, 6.79], [8.325, 4.834, 6.571], [2.793, 5.748, 6.937], [3.972, 4.904, 6.158], [1.731, 2.239, 8.861], [9.006, 8.667, 5.55], [7.365, 9.558, 14.657], [4.97, 0.947, 12.494], [6.05, 4.673, 8.799], [5.854, 10.137, 12.157], [5.438, 9.182, 6.627], [8.047, 7.608, 6.347], [8.058, 1.578, 6.993], [2.895, 2.366, 11.37], [3.706, 7.594, 10.683], [2.16, 9.079, 7.76], [0.265, 2.458, 6.799], [9.608, 6.411, 8.582], [4.755, 3.789, 8.351], [7.143, 3.869, 9.68], [7.202, 5.02, 11.975], [0.898, 10.016, 11.346], [3.973, 8.956, 5.951], [1.156, 6.469, 11.318], [6.451, 1.424, 6.871], [6.391, 10.093, 10.601], [7.932, 2.468, 11.901], [10.213, 9.863, 7.43], [1.868, 5.042, 11.416], [0.875, 3.819, 10.877], [1.187, 9.284, 5.352], [5.505, 5.997, 9.545], [4.39, 1.84, 11.268], [9.506, 5.06, 7.683], [9.249, 6.219, 10.168], [3.088, 3.99, 15.355], [5.422, 9.258, 8.27], [1.712, 4.614, 7.409], [3.032, 2.526, 6.677], [6.487, 8.022, 6.22], [5.645, 2.652, 6.159], [3.912, 6.303, 9.735], [9.346, 2.083, 6.133], [3.34, 6.514, 8.25], [2.411, 8.58, 6.224], [6.914, 4.845, 7.418], [7.949, 8.092, 14.492], [8.411, 7.38, 7.956], [0.605, 9.376, 9.913], [7.214, 10.167, 13.057], [1.554, 2.402, 10.479], [0.404, 7.352, 8.353], [8.251, 6.157, 5.634], [1.647, 2.975, 7.431], [6.047, 0.08, 6.067], [3.464, 8.243, 12.145], [5.942, 1.275, 8.404], [6.957, 3.595, 11.284], [10.173, 9.781, 5.808], [5.482, 0.021, 9.306], [8.738, 3.546, 5.649], [4.209, 0.718, 10.047], [0.667, 8.96, 8.373], [5.382, 3.102, 11.251], [2.268, 9.396, 12.019], [2.425, 4.756, 12.875], [3.772, 6.365, 17.214], [2.041, 4.37, 21.245], [9.038, 4.363, 21.251], [0.29, 0.228, 20.954], [0.295, 6.953, 22.347], [7.302, 7.945, 18.642], [5.416, 9.314, 18.834], [7.292, 5.478, 20.966], [9.073, 0.1, 17.209], [7.292, 0.229, 20.96], [5.544, 5.809, 22.778], [0.274, 2.95, 20.762], [3.791, 1.7, 22.346], [8.998, 4.09, 19.142], [2.039, 0.56, 22.763], [5.601, 1.577, 18.85], [5.538, 2.998, 22.731], [1.981, 6.843, 18.985], [2.05, 8.253, 22.71], [3.808, 8.202, 20.758], [0.286, 1.701, 22.345], [7.28, 6.521, 17.122], [3.799, 6.955, 22.346], [0.199, 4.112, 17.264], [9.045, 8.25, 22.723], [7.492, 9.294, 17.204], [2.045, 5.813, 22.769], [2.033, 3.0, 22.712], [5.545, 9.615, 21.242], [0.24, 8.015, 18.66], [9.041, 0.555, 22.771], [3.794, 0.229, 20.952], [5.549, 8.251, 22.721], [7.331, 2.674, 18.607], [5.737, 0.104, 17.213], [5.544, 4.364, 21.254], [4.304, 4.723, 14.58], [3.84, 2.541, 18.634], [2.086, 4.02, 19.124], [5.584, 5.379, 17.48], [5.536, 0.555, 22.769], [9.096, 9.364, 19.095], [0.299, 6.63, 17.062], [7.289, 1.701, 22.353], [7.318, 1.33, 17.048], [9.04, 9.614, 21.244], [5.929, 9.929, 15.316], [9.048, 5.808, 22.775], [3.799, 2.95, 20.765], [0.289, 9.367, 17.125], [3.796, 5.477, 20.961], [2.035, 0.029, 17.473], [2.057, 9.36, 19.128], [3.842, 0.96, 17.15], [7.333, 4.084, 17.16], [9.032, 2.998, 22.729], [7.287, 2.948, 20.768], [2.043, 9.619, 21.238], [9.046, 6.804, 18.938], [0.291, 5.476, 20.96], [3.736, 7.908, 18.594], [2.047, 1.529, 18.897], [0.338, 2.666, 18.635], [9.153, 1.555, 18.684], [5.473, 4.097, 19.034], [8.617, 0.082, 15.081], [1.917, 5.343, 17.618], [5.542, 6.806, 18.911], [0.289, 8.2, 20.76], [7.297, 6.955, 22.353], [9.005, 5.355, 17.55], [7.298, 8.199, 20.763], [10.203, 6.695, 11.348], [3.511, 5.564, 13.518], [3.7, 3.831, 16.971], [3.033, 8.832, 16.8], [9.25, 7.677, 13.787], [0.535, 1.387, 16.786], [1.109, 1.705, 15.244], [2.027, 5.271, 15.558], [0.176, 8.273, 14.368], [9.207, 6.829, 12.504], [9.076, 1.101, 12.984], [1.899, 7.49, 15.28], [10.169, 9.75, 12.371], [0.546, 0.712, 14.223], [0.227, 9.731, 13.897], [2.281, 2.653, 15.074], [8.232, 6.021, 11.619]]}, "structure_after_r2SCAN": {"cell_angstrom": [10.5, 10.5, 28.0], "elements": "O O O O O O Si Si Si O O O Si O Si Si Si Si O O O O O Si O O O Si O O Si O O O Si O O O Si O O Si O O O O O Si Si O Si O O O O O Si O O Si O Si O Si Si Si O O Si O O O O Hf Hf O Hf Hf O O Hf O O O Hf O O O O O O O Hf O Hf O O O O O Hf Hf O O O Hf Hf Hf O Hf O Hf O O O Hf O Hf O O O O O Hf O O O O O Hf O O Hf O Hf O O O Hf O O Hf Hf O Be Be O O Be O Be O O O Tb Tb O O Be O Be", "tags": "11001100000011010001100001110101101101101100000100001011100001010101011112222112122221212122212121222122211211112112121221211112221211111111221211111111111111111", "positions_angstrom": [[3.109, 5.05, 10.384], [3.234, 7.18, 13.381], [2.245, 6.961, 6.009], [9.739, 0.756, 5.222], [0.73, 1.122, 11.1], [4.854, 8.858, 12.434], [4.377, 3.445, 6.79], [8.325, 4.834, 6.571], [2.793, 5.748, 6.937], [3.972, 4.904, 6.158], [1.731, 2.239, 8.861], [9.006, 8.667, 5.55], [7.112, 9.511, 14.654], [4.922, 0.924, 12.469], [6.05, 4.673, 8.799], [5.787, 10.112, 12.107], [5.438, 9.182, 6.627], [8.047, 7.608, 6.347], [8.058, 1.578, 6.993], [2.902, 2.376, 11.349], [3.621, 7.587, 10.642], [2.16, 9.079, 7.76], [0.265, 2.458, 6.799], [9.608, 6.411, 8.582], [4.755, 3.789, 8.351], [7.144, 3.862, 9.672], [7.178, 5.014, 11.966], [0.856, 10.009, 11.339], [3.973, 8.956, 5.951], [1.131, 6.401, 11.502], [6.451, 1.424, 6.871], [6.376, 10.102, 10.58], [7.91, 2.45, 11.896], [10.213, 9.863, 7.43], [1.891, 4.994, 11.475], [0.88, 3.798, 10.928], [1.187, 9.284, 5.352], [5.489, 5.981, 9.57], [4.384, 1.833, 11.237], [9.506, 5.06, 7.683], [9.27, 6.219, 10.179], [2.703, 4.028, 15.287], [5.422, 9.258, 8.27], [1.712, 4.614, 7.409], [3.032, 2.526, 6.677], [6.487, 8.022, 6.22], [5.645, 2.652, 6.159], [3.892, 6.284, 9.729], [9.346, 2.083, 6.133], [3.34, 6.514, 8.25], [2.411, 8.58, 6.224], [6.914, 4.845, 7.418], [7.82, 8.089, 14.529], [8.411, 7.38, 7.956], [0.593, 9.359, 9.911], [7.115, 10.083, 13.037], [1.552, 2.391, 10.479], [0.404, 7.352, 8.353], [8.251, 6.157, 5.634], [1.647, 2.975, 7.431], [6.047, 0.08, 6.067], [3.409, 8.219, 12.106], [5.942, 1.275, 8.404], [6.954, 3.584, 11.273], [10.173, 9.781, 5.808], [5.472, 0.023, 9.286], [8.738, 3.546, 5.649], [4.188, 0.708, 10.02], [0.667, 8.96, 8.373], [5.382, 3.087, 11.244], [2.202, 9.356, 12.046], [2.588, 4.68, 12.886], [3.192, 6.401, 17.055], [1.512, 4.314, 21.146], [8.509, 4.308, 21.152], [-0.24, 0.173, 20.854], [-0.235, 6.898, 22.247], [6.747, 7.87, 18.54], [4.915, 9.267, 18.746], [6.763, 5.424, 20.867], [8.56, 0.05, 17.21], [6.763, 0.174, 20.861], [5.014, 5.754, 22.678], [-0.256, 2.895, 20.663], [3.261, 1.645, 22.247], [8.456, 4.065, 19.033], [1.51, 0.505, 22.664], [5.084, 1.512, 18.776], [5.008, 2.942, 22.631], [1.462, 6.798, 18.882], [1.52, 8.198, 22.61], [3.279, 8.147, 20.658], [-0.244, 1.646, 22.246], [6.732, 6.477, 16.992], [3.27, 6.9, 22.246], [-0.344, 4.086, 17.143], [8.515, 8.195, 22.624], [6.993, 9.244, 17.132], [1.516, 5.758, 22.67], [1.503, 2.945, 22.613], [5.015, 9.56, 21.142], [-0.283, 7.968, 18.564], [8.511, 0.5, 22.672], [3.264, 0.174, 20.852], [5.02, 8.196, 22.622], [6.792, 2.645, 18.504], [5.215, 0.046, 17.091], [5.014, 4.309, 21.154], [4.085, 4.865, 14.873], [3.343, 2.499, 18.557], [1.529, 3.997, 19.02], [5.033, 5.31, 17.27], [5.006, 0.5, 22.669], [8.564, 9.311, 19.021], [-0.246, 6.592, 16.999], [6.759, 1.646, 22.254], [6.78, 1.275, 16.985], [8.51, 9.559, 21.144], [5.61, 9.854, 15.186], [8.518, 5.752, 22.676], [3.269, 2.896, 20.665], [-0.2, 9.401, 17.112], [3.267, 5.422, 20.862], [1.554, 0.02, 17.418], [1.563, 9.302, 19.038], [3.347, 0.977, 17.044], [6.79, 4.031, 17.034], [8.502, 2.943, 22.629], [6.757, 2.893, 20.668], [1.513, 9.564, 21.138], [8.495, 6.765, 18.832], [-0.239, 5.421, 20.861], [3.223, 7.867, 18.514], [1.554, 1.475, 18.867], [-0.148, 2.644, 18.524], [8.656, 1.547, 18.592], [4.949, 4.051, 18.896], [8.275, 0.113, 15.126], [1.348, 5.319, 17.5], [4.986, 6.733, 18.747], [-0.241, 8.145, 20.661], [6.767, 6.9, 22.253], [8.463, 5.324, 17.439], [6.769, 8.144, 20.663], [10.182, 6.666, 11.411], [3.556, 5.59, 13.568], [3.144, 3.826, 16.941], [2.684, 8.896, 16.733], [9.132, 7.682, 13.811], [0.181, 1.466, 16.706], [0.861, 1.704, 15.22], [1.566, 5.234, 15.418], [0.072, 8.244, 14.351], [9.124, 6.846, 12.512], [8.916, 1.024, 13.059], [1.871, 7.444, 15.187], [10.1, 9.738, 12.328], [0.388, 0.616, 14.264], [0.171, 9.669, 13.839], [1.989, 2.669, 14.901], [8.209, 6.015, 11.6]]}, "notes_on_the_results": {"known_limit": "Where our DFT code holds a lanthanide's 4f shell in the core, it uses pslibrary's PAW files with an added f projector. That projector was set by agreement with VASP, so a repeat in VASP isn't wholly independent. "}, "run_times": ["melt and quench of 2 cells with the learned potential PET-MAD, 64 runs (161 atoms): 2,638 to 6,477 s each on 4 vCPUs (AMD EPYC, Intel Xeon).", "r²SCAN relaxation in our DFT code, 128 runs (161 atoms): 132 to 972 s each on 16 vCPUs (AMD EPYC, Intel Xeon).", "HSE06 single point in our DFT code, 4 runs (161 atoms): 801 to 875 s each on 16 vCPUs (AMD EPYC, Intel Xeon)."]}